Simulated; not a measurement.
{"formula": "LaIr2SnSb", "space_group": "P4/nmm", "property": "Mössbauer parameters", "of": {"nucleus": "193Ir"}, "method": {"name": "r²SCAN", "program": "dft", "known_error": "These runs use's own PAW data, which differ from the ground state's."}, "notes": ["Spin–orbit coupling is left out, which can move the gradients at and beside Ir, Sn and Sb. In our tests it moved some heavy elements' by next to nothing, and Bi's in Bi₂Se₃ by over half."], "structure": {"origin_choice": 2, "cell": {"a": 4.573, "c": 10.514}, "sites": [["La", "2c", 0.25, 0.25, 0.2498], ["Ir", "2a", 0.75, 0.25, 0], ["Ir", "2c", 0.25, 0.25, 0.6199], ["Sn", "2c", 0.25, 0.25, 0.8689], ["Sb", "2b", 0.75, 0.25, 0.5]], "relaxed_in": "r²SCAN", "starting_structure": "a calculated one from the Open Quantum Materials Database"}, "values": {"sites": {"Ir1": {"isomer_shift_mm_per_s": -0.81, "quadrupole_splitting_mm_per_s": -1.0, "Vzz_1e21_V_per_m2": -6.5, "asymmetry": 0, "Vzz_axis": "along c"}, "Ir2": {"isomer_shift_mm_per_s": 0.13, "quadrupole_splitting_mm_per_s": -0.87, "Vzz_1e21_V_per_m2": -5.63, "asymmetry": 0, "Vzz_axis": "along c (towards a neighbouring Sn)"}}, "mean_isomer_shift_mm_per_s": -0.34}, "ground_state": {"method": "r²SCAN", "program": "dft", "energy_above_hull_meV_per_atom": 27, "magnetic_order": "none"}, "notes_on_the_results": {"notes": ["The parameters are for atoms at rest. Velocities are for the γ ray of 73 keV. The splitting has the sign of eQVzz, for the ground level's tabulated quadrupole moment Q of +751 mb (Stone, IAEA, INDC(NDS)-0833, 2021). A site's number counts its element's sites in the structure's order.", "By Löwdin's projections in the DFT code, Ir1's d orbitals hold 8.17 electrons, and dxy + dx²−y² − (dxz + dyz)/2 − dz² is −0.20, with z along the axis of Vzz; Ir2's d orbitals hold 8.24 electrons, and dxy + dx²−y² − (dxz + dyz)/2 − dz² is −0.15, with z along the axis of Vzz. These counts move charge from anions to cations, so they compare only between sites with like neighbours, and to about 0.03 electron. A positive imbalance makes Vzz more positive, but uneven p orbitals, which aren't counted, often outweigh it.", "The isomer shift is against Ir metal, from the density at the nucleus by a straight line that is fitted to the measured shifts of 7 sites. So few sites make the known error itself unsure, and five of them are complex ions, which we calculated in salts of our own choice.", "The remaining notes are on the crystal's structure and ground state.", "The crystal lies 27 meV per atom above another structure of this formula, one built by analogy with a form of LaRh₂SnSb, in space group P4/nmm too but with its atoms arranged differently."]}, "run_times": {"this_property": ["r²SCAN single point with electric field gradients (10 atoms, 1,800 k-points): 1.8 min on 4 vCPUs (Intel Xeon).", "r²SCAN single point with electric field gradients on a coarser k-mesh as a check (10 atoms, 800 k-points): 84 s on 4 vCPUs (Intel Xeon).", "r²SCAN single point (10 atoms, 384 k-points): 36 s on 4 vCPUs (AMD EPYC).", "Together these used 15 vCPU-minutes."]}}